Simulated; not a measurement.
{"series": "Reductive elimination of H–NEtMe from MH2(NEtMe), in the gas", "what_changes": "the central atom, M", "about": "These values are gathered from the members' own records, and the series may have further members that aren't given here. A pair of members is compared in the methods that have both. The methods disagree on it if two put it in opposite orders, each by more than any stated margin, and it's otherwise too close to tell if one is within that margin. Signs are counted likewise. A percentage is null where the mean size is within the margin. Agreement between methods doesn't show that they're right.", "quantities": [{"quantity": "the reaction's enthalpy at 298 K, in kJ/mol", "methods_and_checks": ["Single points, in Gaussian bases, on PBE0-D3(BJ) structures, with shared vibrational and spin–orbit terms. CCSD(T) is in a triple-zeta basis, with MP2's correction to quadruple zeta. A member may never have been made. The check that follows covers only the members that are marked as within it. On 16 measured enthalpies of reductive elimination (of H2, CH4, SiH4 or a halogen, mostly from groups 13 and 14), ωB97M-V is off by a mean of 11 kJ/mol (3.7%), and passes the marks that were set beforehand."], "members": [{"member": "BH2(NEtMe)", "note": "The DFT code warned of the saddle in ωB97M-V (changed spin), so that method's value is less sure. Its own record has more doubts.", "ωB97M-V": 507.6, "PBE0-D3(BJ)": 527.4, "r²SCAN-D4": 528.6, "ωB97M(2)": 514.1, "CCSD(T)": 490.4}, {"member": "AlH2(NEtMe)", "note": "The DFT code warned of the saddle in ωB97M-V (changed spin), so that method's value is less sure. Its own record has more doubts.", "ωB97M-V": 205.2, "PBE0-D3(BJ)": 210.7, "r²SCAN-D4": 231.5, "ωB97M(2)": 208.4, "CCSD(T)": 208.8}, {"member": "GaH2(NEtMe)", "ωB97M-V": 107.0, "PBE0-D3(BJ)": 115.1, "r²SCAN-D4": 132.3, "ωB97M(2)": 119.3, "CCSD(T)": 114.4}, {"member": "InH2(NEtMe)", "ωB97M-V": 23.5, "PBE0-D3(BJ)": 21.1, "r²SCAN-D4": 33.6, "ωB97M(2)": 24.9, "CCSD(T)": 15.3}, {"member": "PH2(NEtMe)", "ωB97M-V": 215.9, "PBE0-D3(BJ)": 204.6, "r²SCAN-D4": 198.6, "ωB97M(2)": 210.0, "CCSD(T)": 199.9}, {"member": "AsH2(NEtMe)", "ωB97M-V": 119.3, "PBE0-D3(BJ)": 122.8, "r²SCAN-D4": 121.3, "ωB97M(2)": 128.8, "CCSD(T)": 120.3}, {"member": "SbH2(NEtMe)", "ωB97M-V": 69.2, "PBE0-D3(BJ)": 71.0, "r²SCAN-D4": 68.3, "ωB97M(2)": 76.3, "CCSD(T)": 70.5}, {"member": "BiH2(NEtMe)", "note": "BiH has a degenerate ground state, whose spin–orbit lowering (about 30 kJ/mol to first order) is treated only roughly, and may be missed in part or wholly. Every method shares that error.", "ωB97M-V": -24.7, "PBE0-D3(BJ)": -19.5, "r²SCAN-D4": -21.4, "ωB97M(2)": -18.0, "CCSD(T)": -18.8}], "agreement": {"margin": 4.0, "all methods": {"on_each_member's_sign": {"agree": 8, "disagree": 0}, "on_each_pair's_order": {"agree": 26, "disagree": 2}}, "PBE0-D3(BJ) against ωB97M-V": {"on_each_member's_sign": {"agree": 8, "disagree": 0}, "on_each_pair's_order": {"agree": 27, "disagree": 1}, "mean_difference": 3.77, "mean_absolute_difference_as_percent_of_the_mean_size": 4.5, "mean_absolute_difference_in_changes_between_members_as_percent_of_their_mean_size": 5.5}, "r²SCAN-D4 against ωB97M-V": {"on_each_member's_sign": {"agree": 8, "disagree": 0}, "on_each_pair's_order": {"agree": 26, "disagree": 2}, "mean_difference": 8.73, "mean_absolute_difference_as_percent_of_the_mean_size": 8.3, "mean_absolute_difference_in_changes_between_members_as_percent_of_their_mean_size": 9.8}, "ωB97M(2) against ωB97M-V": {"on_each_member's_sign": {"agree": 8, "disagree": 0}, "on_each_pair's_order": {"agree": 27, "disagree": 0, "too_close_to_tell": 1}, "mean_difference": 5.1, "mean_absolute_difference_as_percent_of_the_mean_size": 4.1, "mean_absolute_difference_in_changes_between_members_as_percent_of_their_mean_size": 3.5}, "CCSD(T) against ωB97M-V": {"on_each_member's_sign": {"agree": 8, "disagree": 0}, "on_each_pair's_order": {"agree": 27, "disagree": 1}, "mean_difference": -2.78, "mean_absolute_difference_as_percent_of_the_mean_size": 4.8, "mean_absolute_difference_in_changes_between_members_as_percent_of_their_mean_size": 6.2}}}, {"quantity": "the saddle point's enthalpy over the separate reactants at 298 K, in kJ/mol", "methods_and_checks": ["Single points, in Gaussian bases, on PBE0-D3(BJ) structures, with shared vibrational and spin–orbit terms. CCSD(T) is in a triple-zeta basis, with MP2's correction to quadruple zeta. A member may never have been made. The check that follows covers only the members that are marked as within it. A check on 9 measured activation energies (of β-hydride elimination from alkyls of B, Al and Ga, and of the decay of SiH4, Si2H6 and GeH4) missed its marks, as only 5 gave a saddle in PBE0. With ωB97M-V added for such saddles, 9 of the same cases give one, and ωB97M-V is off by a mean of 10 kJ/mol (6.3%), and most on Si2H6, whose saddle lies under its products. Its changes between like molecules are 83% off, and too few are clear for a verdict."], "members": [{"member": "BH2(NEtMe)", "note": "In enthalpy the saddle lies below the separate products, so parting those takes more than this barrier. The DFT code warned of the saddle in ωB97M-V (changed spin), so that method's value is less sure. The DFT code warned of the saddle in ωB97M(2) (changed spin), so that method's value is less sure. The DFT code warned of the saddle in r²SCAN-D4 (changed spin), so that method's value is less sure. Its own record has more doubts.", "ωB97M-V": 436.6, "PBE0-D3(BJ)": 433.6, "r²SCAN-D4": 428.2, "ωB97M(2)": 443.2, "CCSD(T)": 434.4}, {"member": "AlH2(NEtMe)", "note": "The DFT code warned of the saddle in ωB97M-V (changed spin), so that method's value is less sure. The DFT code warned of the saddle in ωB97M(2) (changed spin), so that method's value is less sure. The DFT code warned of the saddle in r²SCAN-D4 (changed spin, unstable start), so that method's value is less sure.", "ωB97M-V": 285.3, "PBE0-D3(BJ)": 264.2, "r²SCAN-D4": 257.5, "ωB97M(2)": 285.9, "CCSD(T)": 272.7}, {"member": "GaH2(NEtMe)", "ωB97M-V": 252.8, "PBE0-D3(BJ)": 237.3, "r²SCAN-D4": 227.9, "ωB97M(2)": 253.7, "CCSD(T)": 241.1}, {"member": "InH2(NEtMe)", "ωB97M-V": 204.1, "PBE0-D3(BJ)": 182.7, "r²SCAN-D4": 170.9, "ωB97M(2)": 199.1, "CCSD(T)": 185.5}, {"member": "PH2(NEtMe)", "note": "The saddle is a singlet, and leads to products of that spin or to their complex. Reaching the triplet product needs a change of spin, and a saddle in that spin may lie lower. In enthalpy the saddle lies below the separate products, so parting those takes more than this barrier.", "ωB97M-V": 215.1, "PBE0-D3(BJ)": 205.3, "r²SCAN-D4": 199.2, "ωB97M(2)": 214.7, "CCSD(T)": 212.1}, {"member": "AsH2(NEtMe)", "note": "The saddle is a singlet, and leads to products of that spin or to their complex. Reaching the triplet product needs a change of spin, and a saddle in that spin may lie lower.", "ωB97M-V": 175.7, "PBE0-D3(BJ)": 166.2, "r²SCAN-D4": 160.1, "ωB97M(2)": 174.1, "CCSD(T)": 169.6}, {"member": "SbH2(NEtMe)", "note": "The saddle is a singlet, and leads to products of that spin or to their complex. Reaching the triplet product needs a change of spin, and a saddle in that spin may lie lower.", "ωB97M-V": 168.9, "PBE0-D3(BJ)": 155.9, "r²SCAN-D4": 149.8, "ωB97M(2)": 165.0, "CCSD(T)": 159.3}, {"member": "BiH2(NEtMe)", "note": "The saddle is a singlet, and leads to products of that spin or to their complex. Reaching the triplet product needs a change of spin, and a saddle in that spin may lie lower. BiH has a degenerate ground state, whose spin–orbit lowering (about 30 kJ/mol to first order) is treated only roughly, and may be missed in part or wholly. Every method shares that error.", "ωB97M-V": 138.0, "PBE0-D3(BJ)": 126.3, "r²SCAN-D4": 122.0, "ωB97M(2)": 133.3, "CCSD(T)": 129.0}], "agreement": {"margin": 4.0, "all methods": {"on_each_member's_sign": {"agree": 8, "disagree": 0}, "on_each_pair's_order": {"agree": 28, "disagree": 0}}, "PBE0-D3(BJ) against ωB97M-V": {"on_each_member's_sign": {"agree": 8, "disagree": 0}, "on_each_pair's_order": {"agree": 28, "disagree": 0}, "mean_difference": -13.1, "mean_absolute_difference_as_percent_of_the_mean_size": 5.6, "mean_absolute_difference_in_changes_between_members_as_percent_of_their_mean_size": 7.0}, "r²SCAN-D4 against ωB97M-V": {"on_each_member's_sign": {"agree": 8, "disagree": 0}, "on_each_pair's_order": {"agree": 28, "disagree": 0}, "mean_difference": -20.1, "mean_absolute_difference_as_percent_of_the_mean_size": 8.6, "mean_absolute_difference_in_changes_between_members_as_percent_of_their_mean_size": 9.1}, "ωB97M(2) against ωB97M-V": {"on_each_member's_sign": {"agree": 8, "disagree": 0}, "on_each_pair's_order": {"agree": 28, "disagree": 0}, "mean_difference": -0.938, "mean_absolute_difference_as_percent_of_the_mean_size": 1.3, "mean_absolute_difference_in_changes_between_members_as_percent_of_their_mean_size": 4.3}, "CCSD(T) against ωB97M-V": {"on_each_member's_sign": {"agree": 8, "disagree": 0}, "on_each_pair's_order": {"agree": 28, "disagree": 0}, "mean_difference": -9.1, "mean_absolute_difference_as_percent_of_the_mean_size": 3.9, "mean_absolute_difference_in_changes_between_members_as_percent_of_their_mean_size": 6.2}}}]}